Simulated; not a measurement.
{"formula": "ZrVCu", "space_group": "Amm2", "property": "plasma frequency and Fermi velocity", "method": {"name": "r²SCAN", "program": "The DFT code and BoltzTraP2 26.3.1", "known_error": "In our tests on 28 metals, its plasma frequencies missed the measured ones by 13% in the median and were mostly too high, most of all in the magnets Fe and FeSn, at 1.7 and 2.6 times the measured."}, "notes": ["BoltzTraP2 interpolated the bands from 487 irreducible k-points. The sums over the Fermi surface are at 300 K, without spin–orbit coupling. The plasma frequency is Drude's, unscreened. All electrons are taken to have one mean free path λ, which isn't calculated. Correlations that make electrons heavier are left out.", "These are the figures of the magnetic order that is given, and can change much with that order.", "The remaining notes are on the crystal's structure and ground state.", "r²SCAN can give a metal moments that are too large, or that the real one lacks, and can choose the wrong order.", "r²SCAN's large moments on V made several metals' volumes over 5% too large in our tests."], "caution": "The crystal's structure or ground state is in some doubt; see the notes after the results.", "values": {"plasma_frequency_eV": 1.98, "rms_fermi_velocity_1e5_m_per_s": 1.55, "resistivity_times_mean_free_path_1e-16_ohm_m2": 21.2, "lowest_plasma_frequency_eV": 1.88, "highest_plasma_frequency_eV": 2.06, "resistivity_times_mean_free_path_along_best_axis_1e-16_ohm_m2": 19.8, "resistivity_times_mean_free_path_along_worst_axis_1e-16_ohm_m2": 23.0, "spin_polarisation_of_current_percent": -15}, "structure": {"cell": {"a": 8.35, "b": 5.104, "c": 9.044}, "sites": [["Zr", "4c", 0.1935, 0, 0], ["Zr", "4c", 0.3147, 0, 0.3336], ["V", "2a", 0, 0, 0.4828], ["V", "2b", 0.5, 0, 0.8186], ["V", "4d", 0, 0.2432, 0.2443], ["Cu", "4c", 0.2533, 0, 0.6584], ["Cu", "4e", 0.5, 0.2456, 0.0724]], "relaxed_in": "r²SCAN", "starting_structure": "a calculated one from the Alexandria database"}, "ground_state": {"method": "r²SCAN", "program": "dft", "energy_above_hull_meV_per_atom": 53, "magnetic_order": "ferrimagnetic", "kind_of_order_is_decided_in_this_method": false}, "notes_on_the_results": {"notes": ["The plasma frequency is 2.06 eV along b, 1.98 along c and 1.88 along a, with a root mean square of 1.98.", "The resistivity times λ is 19.8 × 10⁻¹⁶ Ω m² along b, 21.2 along c and 23.0 along a, with a harmonic mean of 21.2.", "The mean plasma frequency is 1.29 eV for the majority spin and 1.50 eV for the minority spin, which add in squares. In these sums the two spins have 0.50 and 0.50 states per eV and atom, with root-mean-square velocities of 1.43 and 1.67 × 10⁵ m/s. With one relaxation time, the current's spin polarisation is 15%, in favour of the minority spin.", "The remaining notes are on the crystal's structure and ground state.", "The magnetic order is undecided, since the lowest states are too close to rank with confidence."]}, "run_times": {"this_property": ["r²SCAN single point with band energies, 6 runs (12 atoms, 480 k-points, spin-polarised): from 53 s (bands at 78 k-points) to 1.7 min (bands at 320 k-points) on 16 vCPUs, summing to 8.1 min.", "BoltzTraP2, band interpolation and Boltzmann transport, 3 runs (12 atoms, 18 bands): from 7 s (78 irreducible k-points) to 8 s (487 irreducible k-points) on 4 vCPUs (AMD EPYC), summing to 23 s.", "Together these used 2.2 vCPU-hours."]}}